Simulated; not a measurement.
{"formula": "SrZnHf2N4", "space_group": "Cmcm", "property": "electric field gradients and quadrupole couplings", "method": {"name": "r²SCAN", "program": "dft", "known_error": "In our tests on 74 crystals, 83 quadrupole couplings of various elements lay typically 10% from the measured ones, and within 25% four times in five, though small ones can be far off."}, "notes": ["The gradients are for atoms at rest. Vzz is the tensor's principal value of largest size. A coupling is the size of eQVzz/h, for the isotope's tabulated quadrupole moment Q (Stone, IAEA, INDC(NDS)-0833, 2021). A site's number counts its element's sites in the structure's order.", "Spin–orbit coupling is left out, which can move the gradients at and beside Hf. In our tests it moved some heavy elements' by next to nothing, and Bi's in Bi₂Se₃ by over half."], "caution": "Some of these results are doubtful; see the notes after them.", "structure": {"cell": {"a": 3.307, "b": 11.067, "c": 11.354}, "sites": [["Sr", "4c", 0, 0.1017, 0.25], ["Zn", "4c", 0, 0.834, 0.25], ["Hf", "8f", 0, 0.3661, 0.0506], ["N", "4a", 0, 0, 0], ["N", "4c", 0, 0.4301, 0.25], ["N", "8f", 0, 0.2585, 0.6022]], "relaxed_in": "r²SCAN", "starting_structure": "a calculated one from the Alexandria database"}, "values": {"sites": {"Sr": {"Vzz_1e21_V_per_m2": -3.88, "asymmetry": 0.58, "isotope": "87Sr", "quadrupole_coupling_size_MHz": 28.6, "highest_NQR_line_MHz": 4.63}, "Zn": {"Vzz_1e21_V_per_m2": -3.05, "asymmetry": 0.65, "isotope": "67Zn", "quadrupole_coupling_size_MHz": 8.98, "highest_NQR_line_MHz": 2.52}, "Hf": {"Vzz_1e21_V_per_m2": 8.29, "asymmetry": 0.41, "isotope": "177Hf", "quadrupole_coupling_size_MHz": 676, "highest_NQR_line_MHz": 142}, "N1": {"Vzz_1e21_V_per_m2": -1.77, "asymmetry": 0.06, "Vzz_axis": "at 46° to its shortest bond (to Hf)", "isotope": "14N", "quadrupole_coupling_size_MHz": 0.876, "highest_NQR_line_MHz": 0.67}, "N2": {"Vzz_1e21_V_per_m2": 1.63, "asymmetry": 0.9, "Vzz_axis": "along a", "isotope": "14N", "quadrupole_coupling_size_MHz": 0.804, "highest_NQR_line_MHz": 0.784}, "N3": {"Vzz_1e21_V_per_m2": -0.96, "asymmetry": 0.72, "Vzz_axis": "along a", "isotope": "14N", "quadrupole_coupling_size_MHz": 0.474, "highest_NQR_line_MHz": 0.442}}}, "ground_state": {"method": "r²SCAN", "program": "dft", "energy_above_hull_meV_per_atom": 0, "magnetic_order": "none"}, "notes_on_the_results": {"notes": ["By Löwdin's projections, N1's p orbital along the axis of Vzz holds 1.47 electrons, and the two across it 1.41 each on average; N2's p orbital along the axis of Vzz holds 1.49 electrons, and the two across it 1.51 each on average; N3's p orbital along the axis of Vzz holds 1.47 electrons, and the two across it 1.45 each on average. These counts move charge from anions to cations, so they compare only between sites with like neighbours, and to about 0.03 electron. In our tests an imbalance of under 0.2 electron followed the gradient poorly.", "Where the asymmetry is near 1, Vzz's sign and axis say little.", "The remaining notes are on the crystal's structure and ground state.", "At its size, the gap in r²SCAN is typically 20 to 40% too narrow, by our tests, and can be under half the real one."]}, "run_times": {"this_property": ["r²SCAN single point with electric field gradients (16 atoms, 192 k-points): 25 s on 4 vCPUs (AMD EPYC).", "r²SCAN single point (16 atoms, 192 k-points): 33 s on 4 vCPUs (AMD EPYC).", "Together these used 3.9 vCPU-minutes."]}}